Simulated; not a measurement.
{"formula": "Bi2MnS4", "space_group": "Fd-3m", "property": "magnetic ground state among collinear orders", "method": {"name": "r²SCAN+rVV10", "program": "dft", "known_error": "On insulators without a U in our tests, it told rightly whether a magnet has a net moment or is an antiferromagnet in 124 of 135, missed measured ordered moments by 0.4 μB on average, and gave an order to 9 of 22 that really have none. Its competing phases and elements may have used any of our builds. Put on one zero, their energies agreed within 0.13 meV per atom in nine of ten, but about one magnetic run in fifty ended in another state."}, "notes": ["The moments are spins alone, and a site's is that within a sphere whose radius is about 0.4 of its atom's shortest bond.", "The values with spin–orbit coupling rest on a further run, with no atom moved and the spins started along c. All the others leave it out.", "Without spin–orbit coupling, the gap in r²SCAN+rVV10 of a compound of Pb, Bi or Po can be far wider than the real one, as it is in PbTe and Bi₂Te₃.", "With spin–orbit coupling a gap in r²SCAN+rVV10 is usually too narrow, so it needn't be nearer the real one than the gap without."], "caution": "Some of these results are doubtful; see the notes after them.", "structure": {"origin_choice": 2, "cell": {"a": 11.227}, "sites": [["Bi", "16c", 0, 0, 0], ["Mn", "8b", 0.375, 0.375, 0.375], ["S", "32e", 0.2505, 0.2505, 0.2505]], "relaxed_in": "r²SCAN+rVV10", "starting_structure": "a calculated one from the Alexandria database"}, "values": {"magnetic_order": "antiferromagnetic", "kind_of_order_is_decided_in_this_method": true, "net_moment_μB_per_formula_unit": 0.0, "site_moments_μB": {"Mn": [4.18, -4.18]}, "with_spin_orbit": {"sizes_of_spin_moments_μB": {"Mn": 4.16}}, "without_it_on_the_same_k_points": {"sizes_of_spin_moments_μB": {"Mn": 4.18}}, "list_of_orders": [{"order": "the ground state's order (spins opposed in all of the Mn–Mn pairs at 4.87 Å)", "energy_meV_per_magnetic_atom": -24}, {"order": "spins opposed in 1/4 of the Mn–Mn pairs at 4.87 Å", "energy_meV_per_magnetic_atom": -20}, {"order": "spins opposed in half of the Mn–Mn pairs at 4.87 Å", "energy_meV_per_magnetic_atom": -18.8}, {"order": "spins opposed in 3/4 of the Mn–Mn pairs at 4.87 Å", "energy_meV_per_magnetic_atom": -15.6}, {"order": "parallel spins", "energy_meV_per_magnetic_atom": 0}]}, "ground_state": {"method": "r²SCAN+rVV10", "program": "dft", "energy_above_hull_meV_per_atom": 49}, "notes_on_the_results": {"notes": ["By their coarse meshes of k-points, the list's energies can be several meV off.", "Another structure of this formula, one built by analogy with a form of MnSb₂S₄, in space group C2/m, lies 49 meV per atom below the crystal.", "Spins are opposed in all of the Mn–Mn pairs at 4.86 Å. The spins form alternating (100) layers, 2.8 Å apart.", "This is the lowest state found from five collinear starts. The list's distances and energies, per Mn, are from rougher runs with fewer k-points, on the structure relaxed from parallel spins. With the two compared states relaxed and with the full k-points, this state lies 24 meV per Mn below parallel spins."]}}